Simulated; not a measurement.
{"material": "amorphous Sn₄₁Al₃₀Ga₂₉ oxide", "family": "amorphous oxide semiconductors", "design": {"base": "Sn", "second": "Al", "second_percent": 30, "third": "Ga", "third_percent": 29, "fourth": null, "fourth_percent": 0}, "nominal_atomic_percent": {"Al": 11.09, "Ga": 10.72, "O": 63.03, "Sn": 15.16}, "method": "One cell of this glass, which learned potentials quenched from the melt and DFT then relaxed. One cell's values scatter about the glass's. Springs kept the hot anions from pairing. So fast a quench leaves more disorder than a real glass has, and the composition may really crystallise or unmix. VASP then calculated the cells in r²SCAN+rVV10 at one k-point, without spin. A cell counts as relaxed if no force is over 0.15 eV/Å. A learned potential proposes how the ions follow a strain or a field, and directions in which it slides are pinned. That can leave one cell's modulus a fifth too high. The moduli are Voigt's averages, an upper bound. Neighbours are counted within 1.32 times the cation's usual distance to its three nearest anions, and their means are over the cations. The mean bond length averages each kind of bond's median. The formation energy is from the elements' crystals and molecules, whose runs had their own cutoff and k-meshes, with no correction. The electrons' responses are plain r²SCAN's. The spectrum is of independent electrons on a finer mesh, with the empty bands raised by HSE06's shift. Tauc's line is fitted where α is 30,000 to 200,000 per cm, and no gap is given where it ends well below the cells' lowest transitions. The index is at 633 nm, from ε∞ in a finite field, with that spectrum's dispersion.", "check_against_measurements": {"summary": "Against measurements on dense films and bulk glasses of oxides and oxynitrides, this method's mean error, and its root-mean-square error in a change, were: density 1% low and 5% (45 cases); Young's modulus 18% low and 21% (29 cases); index 1% high and 3% (34 cases); dielectric constant κ 3% low and 37% (76 cases); Tauc gap 13% low and 23% (31 cases, and 1 with no value). Over amorphous materials of all sorts, they were 1% high and 2% for 50 bond lengths, and 1% high and 13% for 53 coordination numbers. No formation energy or thermal conductivity was compared.", "properties": {"density": {"bar": "met", "least_change_taken_as_resolved": "12%"}, "Young's modulus": {"bar": "missed, with an error in a change of 21% (23% among films), against a bar of 11% and 64% for predicting no change", "least_change_taken_as_resolved": "26%"}, "refractive index": {"bar": "missed, with an error in a change of 4.1% among films, against a bar of 3.5% and 19% for predicting no change", "least_change_taken_as_resolved": "7%"}, "dielectric constant κ": {"bar": "missed, with an error in a change of 37% (45% among films), against a bar of 15% and 90% for predicting no change", "least_change_taken_as_resolved": "57%"}, "mean bond length": {"bar": "missed, with an error in a change of 2.7% among films, against a bar of 2% and 22% for predicting no change", "least_change_taken_as_resolved": "4%"}, "mean coordination number": {"bar": "missed, with an error in a change of 13% (15% among films), against a bar of 10% and 69% for predicting no change", "least_change_taken_as_resolved": "17%"}}}, "atoms_in_the_cell": {"Al": 11, "Ga": 11, "O": 63, "Sn": 15}, "density_g_per_cm3": 5.361, "youngs_modulus_gpa": 141.111, "mean_coordination": 5.108, "mean_bond_length_angstrom": 1.96, "formation_energy_ev_per_atom": -2.205, "static_dielectric_constant": 11.66, "refractive_index": 1.913, "bulk_modulus_gpa": 126.693, "shear_modulus_gpa": 53.68, "electronic_dielectric_constant": 3.537, "hse06_gap_between_levels_at_gamma_ev": 2.859, "failures": [], "structure_from_the_learned_potential": {"cubic_cell_side_angstrom": 10.616, "positions_angstrom": {"Al": [[6.898, 4.589, 0.904], [8.969, 10.416, 4.061], [9.949, 9.939, 6.646], [5.927, 9.534, 3.004], [4.193, 0.847, 5.386], [1.567, 1.598, 7.521], [9.405, 6.783, 7.443], [0.96, 4.392, 8.037], [2.278, 6.79, 7.415], [9.152, 2.813, 3.545], [0.571, 4.751, 2.383]], "Ga": [[2.069, 7.268, 1.902], [5.179, 6.799, 2.868], [0.047, 6.004, 10.043], [2.415, 5.519, 4.858], [3.796, 0.9, 1.866], [7.471, 7.103, 10.029], [3.088, 8.492, 4.541], [6.115, 10.246, 10.503], [4.055, 9.382, 7.235], [0.508, 0.071, 1.316], [3.746, 6.224, 9.957]], "O": [[4.922, 2.474, 2.417], [5.63, 5.092, 2.05], [5.248, 2.406, 5.39], [0.01, 0.256, 3.163], [1.656, 5.971, 9.009], [9.422, 7.414, 10.081], [5.477, 8.384, 6.773], [0.862, 6.062, 1.219], [4.696, 0.503, 7.171], [7.736, 9.326, 3.326], [3.465, 4.681, 0.327], [2.199, 4.799, 6.635], [6.432, 4.653, 9.836], [4.601, 8.45, 3.569], [0.82, 5.448, 4.014], [10.031, 5.342, 8.241], [3.877, 6.032, 8.102], [10.409, 2.592, 4.721], [1.583, 8.155, 3.483], [9.859, 9.104, 5.037], [3.368, 6.199, 2.803], [6.17, 1.314, 9.577], [7.644, 3.027, 1.066], [6.737, 6.474, 4.018], [1.964, 3.6, 2.161], [0.7, 1.745, 0.516], [9.879, 3.619, 2.204], [3.012, 7.671, 0.36], [9.741, 7.022, 2.918], [8.938, 6.243, 5.743], [0.61, 7.054, 6.561], [8.188, 1.327, 3.339], [5.469, 10.577, 1.597], [5.534, 7.082, 9.785], [9.813, 0.357, 8.202], [0.154, 4.072, 10.326], [6.198, 8.016, 1.824], [7.66, 6.626, 8.149], [2.32, 0.505, 8.727], [7.662, 3.374, 6.844], [9.504, 8.581, 7.723], [3.216, 9.921, 5.604], [2.191, 3.1, 8.673], [2.453, 10.286, 1.306], [7.445, 9.088, 10.033], [0.806, 0.385, 6.3], [8.743, 0.498, 5.827], [0.277, 2.851, 7.325], [4.818, 3.103, 8.14], [3.034, 1.094, 3.684], [3.588, 1.922, 0.239], [5.569, 0.229, 4.219], [3.039, 7.042, 5.68], [3.694, 4.297, 4.443], [7.861, 6.078, 0.99], [5.666, 5.177, 6.407], [0.601, 9.334, 10.532], [2.695, 8.454, 8.151], [2.75, 2.033, 6.15], [8.652, 2.538, 9.069], [4.478, 9.949, 9.632], [9.259, 0.332, 0.555], [7.646, 3.67, 4.06]], "Sn": [[9.415, 2.472, 0.348], [1.246, 1.248, 4.533], [9.16, 2.018, 7.106], [7.914, 7.379, 2.596], [3.875, 4.204, 2.351], [2.544, 9.409, 9.989], [6.772, 3.113, 8.754], [6.34, 2.031, 3.753], [10.578, 7.275, 4.672], [7.378, 5.083, 5.422], [4.035, 3.725, 6.393], [5.699, 6.76, 7.77], [2.016, 3.214, 0.052], [4.202, 1.32, 8.964], [9.405, 9.502, 9.602]]}}, "structure_relaxed_by_dft": {"cubic_cell_side_angstrom": 10.606, "positions_angstrom": {"Al": [[6.883, 4.581, 0.909], [8.959, 10.403, 4.061], [9.924, 9.928, 6.644], [5.926, 9.526, 2.999], [4.204, 0.854, 5.383], [1.569, 1.597, 7.513], [9.405, 6.775, 7.427], [0.964, 4.389, 8.021], [2.278, 6.781, 7.402], [9.159, 2.81, 3.558], [0.565, 4.747, 2.383]], "Ga": [[2.057, 7.273, 1.9], [5.172, 6.792, 2.87], [0.036, 5.993, 10.04], [2.424, 5.529, 4.837], [3.798, 0.891, 1.866], [7.458, 7.083, 10.018], [3.088, 8.505, 4.542], [6.11, 10.234, 10.488], [4.066, 9.382, 7.243], [0.508, 0.059, 1.32], [3.733, 6.211, 9.941]], "O": [[4.924, 2.475, 2.402], [5.62, 5.085, 2.05], [5.251, 2.414, 5.377], [0.014, 0.247, 3.169], [1.662, 5.961, 9.006], [9.405, 7.412, 10.091], [5.491, 8.383, 6.758], [0.853, 6.054, 1.221], [4.713, 0.516, 7.166], [7.732, 9.318, 3.317], [3.458, 4.666, 0.327], [2.192, 4.797, 6.621], [6.426, 4.67, 9.826], [4.6, 8.452, 3.566], [0.814, 5.443, 4.009], [10.023, 5.336, 8.233], [3.875, 6.014, 8.082], [10.43, 2.594, 4.715], [1.573, 8.159, 3.488], [9.838, 9.093, 5.039], [3.351, 6.191, 2.807], [6.163, 1.323, 9.573], [7.621, 3.014, 1.06], [6.738, 6.461, 4.014], [1.953, 3.591, 2.163], [0.699, 1.731, 0.511], [9.864, 3.611, 2.205], [3.009, 7.664, 0.358], [9.729, 7.002, 2.919], [8.939, 6.236, 5.732], [0.612, 7.042, 6.561], [8.194, 1.329, 3.339], [5.468, 10.568, 1.596], [5.52, 7.086, 9.77], [9.775, 0.353, 8.2], [0.145, 4.058, 10.315], [6.192, 8.011, 1.812], [7.656, 6.612, 8.126], [2.318, 0.503, 8.716], [7.659, 3.395, 6.847], [9.506, 8.567, 7.723], [3.206, 9.935, 5.611], [2.194, 3.093, 8.661], [2.451, 10.262, 1.309], [7.433, 9.078, 9.995], [0.793, 0.385, 6.303], [8.731, 0.509, 5.82], [0.272, 2.844, 7.331], [4.82, 3.109, 8.129], [3.044, 1.092, 3.677], [3.579, 1.912, 0.236], [5.569, 0.233, 4.213], [3.045, 7.047, 5.68], [3.695, 4.286, 4.43], [7.856, 6.057, 0.997], [5.652, 5.178, 6.389], [0.599, 9.318, 10.509], [2.694, 8.438, 8.145], [2.753, 2.029, 6.141], [8.639, 2.54, 9.069], [4.472, 9.937, 9.612], [9.239, 0.323, 0.564], [7.652, 3.668, 4.066]], "Sn": [[9.402, 2.463, 0.357], [1.26, 1.233, 4.533], [9.143, 2.017, 7.112], [7.908, 7.373, 2.586], [3.865, 4.195, 2.347], [2.541, 9.399, 9.978], [6.763, 3.121, 8.754], [6.341, 2.032, 3.738], [10.569, 7.27, 4.672], [7.372, 5.083, 5.423], [4.03, 3.729, 6.383], [5.692, 6.756, 7.756], [2.007, 3.204, 0.05], [4.199, 1.331, 8.954], [9.391, 9.492, 9.597]]}}, "run_times": ["melt and quench on the learned potential PET-MAD-S 1.6 (with VASP's single points, to correct its pressure), 6 runs (100 to 103 atoms): 2,256 to 6,152 s each on 16 vCPUs (AMD EPYC, Intel Xeon).", "r²SCAN+rVV10 relaxation in VASP, 6 runs (100 to 103 atoms): 622 to 1,260 s each on 16 vCPUs (AMD EPYC, Intel Xeon).", "r²SCAN response to a field in VASP, 4 runs (100 to 103 atoms): 1,522 to 3,591 s each on 16 vCPUs (AMD EPYC, Intel Xeon).", "r²SCAN+rVV10 force constants in VASP, 4 runs (100 to 103 atoms): 1,262 to 1,665 s each on 16 vCPUs (AMD EPYC, Intel Xeon).", "r²SCAN+rVV10 elastic constants in VASP, 6 runs (100 to 103 atoms): 1,824 to 3,226 s each on 16 vCPUs (AMD EPYC, Intel Xeon).", "HSE06 levels in VASP, 4 runs (100 to 103 atoms): 186 to 293 s each on 16 vCPUs (AMD EPYC, Intel Xeon).", "r²SCAN optical spectrum in VASP, 4 runs (100 to 103 atoms): 1,367 to 2,329 s each on 16 vCPUs (AMD EPYC, Intel Xeon)."]}